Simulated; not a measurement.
{"formula": "KZnP3O9", "space_group": "R3", "property": "spin–orbit splittings at the band edges", "method": {"name": "r²SCAN with spin–orbit coupling", "program": "dft", "known_error": "In our tests on 11 semiconductors with no atom heavier than tellurium, r²SCAN's split-off energies were typically 5% under the measured ones (in Carrier and Wei, arXiv:cond-mat/0403409), while its gaps are usually too narrow, and its spin splittings have had only one test against measurement (Sakano et al., arXiv:1205.3005)."}, "notes": ["The bands, and so the gap, were made self-consistent with spin–orbit coupling, with no atom moved.", "Coordinates of k are in the reciprocal axes of the conventional cell.", "The remaining notes are on the crystal's structure and ground state.", "The gap in r²SCAN is typically 20 to 30% too narrow, by our tests."], "caution": "The crystal's structure or ground state is in some doubt; see the notes after the results.", "values": {"r²SCAN_gap_without_the_coupling_eV": 5.83, "r²SCAN_gap_with_the_coupling_eV": 5.83, "valence_top_at": "zone-boundary point k = (0.5, 0.5, 0)", "conduction_bottom_at": "Γ", "valence_spin_splitting_meV": 0, "valence_spin_splitting_coefficient_α_eV_Å": "under 0.05", "conduction_spin_splitting_meV": 0, "conduction_spin_splitting_coefficient_α_eV_Å": "under 0.05"}, "structure": {"cell": {"a": 10.177, "c": 6.972}, "sites": [["K", "3a", 0, 0, 0], ["Zn", "3a", 0, 0, 0.492], ["P", "9b", 0.1047, 0.3435, 0.36], ["O", "9b", 0.0534, 0.3512, 0.5749], ["O", "9b", 0.0772, 0.1888, 0.3153], ["O", "9b", 0.189, 0.1144, 0.6696]], "relaxed_in": "r²SCAN", "starting_structure": "a calculated one from the Open Quantum Materials Database"}, "ground_state": {"method": "r²SCAN", "program": "dft", "energy_above_hull_meV_per_atom": 0, "magnetic_order": "none"}, "notes_on_the_results": {"notes": ["Without the coupling, neither edge is a threefold level that lies clear of the other bands, so no split-off energy is given.", "Spins at the valence edge: the band's two branches lie within 1 meV of each other. Near the zone-boundary point k = (0.5, 0.5, 0) they have no splitting that is linear in k, or one with a coefficient under 0.05 eV Å. The fit gives about 0.023, which is too small to be resolved here.", "Spins at the conduction edge: the band's two branches lie within 1 meV of each other. Near Γ they have no splitting that is linear in k, or one with a coefficient under 0.05 eV Å.", "The remaining notes are on the crystal's structure and ground state.", "Learned potentials relaxed some other structures of this formula and put them higher, and DFT didn't calculate them, so one may still be lower."]}, "run_times": {"this_property": ["r²SCAN+SOC single point with band energies (14 atoms, 54 k-points, with a search for the band edges over many further k-points): 25 s on 16 vCPUs (Intel Xeon)."]}}